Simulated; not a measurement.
{"formula": "AlN", "space_group": "P6_3mc", "property": "a dopant's or impurity's charge states, levels and formation energy", "of": {"defect": "Na on Al's site"}, "series": ["Guests on Al's site in AlN (P6_3mc)", "Na on Al's site in different crystals"], "results": {"r²SCAN": {"method": {"name": "r²SCAN supercell at one k-point, searched from several starting structures in PBEsol, corrected for its size, and set against HSE06's band edges, with the energies of the states that are stable or nearly so from a larger supercell of 156 atoms", "program": "VASP 6.6.1 for the supercells and the alignment of the band edges, and our DFT code for the host's permittivities, gap in HSE06 and competing phases, with our own scripts for the search, the relaxations and the size correction", "known_error": "As it's run here, against 16 measured levels of s and p elements on a site (12 in Si or Ge), this method was 0.09 eV off on average, or 7% of the gap (34% at worst), where guessing mid-gap is 31% off. That passed our mark. It gave no value for 2 more. The tests of the method as it's run here weren't blind: the calculation, and our rules for which values count, were refined after results on those cases had been seen, though nothing was fitted to them. Localised holes have come out as much as 0.8 eV too deep, which for Zn in Ga₂O₃ was 108% of the measured depth. Formation energies were checked only for 8 interstitial 3d metals in Si, and were 0.43 eV (16%) from measured ones on average, and mostly too low.", "formation_energies": "They are VASP's, all lowered by 0.03 eV, which is our DFT code's difference from it on single points at a charge of −2, each with its own elements. That is because VASP's PAW files here are lighter."}, "values": {"host_band_gap_in_HSE06_eV": 5.6, "stable_charges": [0, -1, -2], "further_charges_may_be_stable": true, "transition_levels": [{"charges": "0/-1", "above_valence_band_eV": null, "below_conduction_band_eV": null}, {"charges": "-1/-2", "rests_on": "the carrier's orbital in the distorted cell without it, which avoids self-interaction", "above_valence_band_eV": 2.26, "below_conduction_band_eV": 3.34, "kind": "hole localised at the defect"}], "formation_energy_with_fermi_level_at_valence_band_top_eV": {"0": null, "-1": 6.66, "-2": 8.91}, "formation_energy_with_fermi_level_in_mid_gap_eV": 3.32, "growth_for_these_energies": {"favours_the_defect": "most", "chemical_potentials_from_elements_at_0_K_eV": {"Na": 0.0, "Al": -2.23}, "in_equilibrium_with": ["N₂ gas at 1000 K and 1 bar", "elemental Na"]}, "unpaired_electrons": {"-1": 1, "-2": 0}, "capture_of_a_carrier": {"charge_before": -1, "captures": "electron", "zero_phonon_line_eV": 3.34, "relaxation_energy_eV": 0.7, "mean_phonon_energy_meV": 80, "huang_rhys_factor": 8.8, "classical_barrier_to_nonradiative_capture_eV": 2.46, "emission_peak_if_radiative_eV": 2.63, "emission_width_at_300_K_eV": 0.58}}, "bader_charges": {"method": "Bader's partition of r²SCAN's density in our DFT code, on VASP's structures and spins, in units of e. They are usually much smaller than formal charges.", "by_the_cell's_charge": {"−2": {"guest": 0.81, "atom_that_it_replaces": 2.5, "nearest_neighbours": [{"element": "N", "count": 4, "mean_charge": -2.45, "in_the_perfect_crystal": -2.5}]}}}, "second_code": {"method": "Our DFT code repeated the stable states in r²SCAN as single points on VASP's structures and spins, with its own PAW files and its own energies of the elements. It then searched each for a lower electronic state, with the spin free and the atoms held. The structures, the band edges, any change in a larger supercell and any hydrogen-like estimate are taken from the first calculation, so those aren't checked. For a localised carrier only the closed shell at its structure was repeated, since its energy is taken from that.", "levels_above_valence_band": {"(−1/−2)": {"VASP_eV": 2.26, "dft_eV": 2.23, "difference_as_percent_of_the_gap": -0.5}}, "formation_energy_from_the_elements_in_mid_gap": {"VASP_eV": 5.57, "dft_eV": 5.54, "difference_as_percent": -0.5}, "search_by_charge": {"−2": "It found no state more than 0.05 eV lower."}}}, "HSE06": {"method": {"name": "HSE06 supercell at one k-point, with the atoms relaxed from where r²SCAN left them after a search in PBEsol, and from its own state with a further hole, and corrected for its size, with r²SCAN's changes of energy in a larger supercell of 156 atoms", "program": "Our DFT code, after the semilocal runs in VASP 6.6.1, with our own scripts for the search, the relaxations and the size correction", "known_error": "As it's run here, against 18 measured levels of s and p elements on a site (13 in Si or Ge), this method was 0.08 eV off on average, or 9% of the gap (36% at worst), and mostly too high, where guessing mid-gap is 32% off. That passed our mark. The tests of the method as it's run here weren't blind: the calculation, and our rules for which values count, were refined after results on those cases had been seen, though nothing was fitted to them. It usually binds a localised hole less deeply than the study in r²SCAN does."}, "values": {"host_band_gap_eV": 5.6, "stable_charges": [1, 0, -1, -2], "further_charges_may_be_stable": true, "transition_levels": [{"charges": "+1/0", "above_valence_band_eV": 0.89, "below_conduction_band_eV": 4.7}, {"charges": "0/-1", "above_valence_band_eV": 1.35, "below_conduction_band_eV": 4.25}, {"charges": "-1/-2", "above_valence_band_eV": 1.82, "below_conduction_band_eV": 3.78}], "capture_of_a_carrier": {"charge_before": -1, "captures": "electron", "zero_phonon_line_eV": 3.78, "relaxation_energy_eV": 0.8, "mean_phonon_energy_meV": 78, "huang_rhys_factor": 10.3, "classical_barrier_to_nonradiative_capture_eV": 2.77, "emission_peak_if_radiative_eV": 2.98, "emission_width_at_300_K_eV": 0.62}}}, "DD-RSH-CAM": {"method": {"name": "DD-RSH-CAM supercell at one k-point, with the atoms relaxed from where r²SCAN left them after a search in PBEsol, and from its own state with a further hole, and corrected for its size, with r²SCAN's changes of energy in a larger supercell of 156 atoms", "program": "Our DFT code, after the semilocal runs in VASP 6.6.1, with our own scripts for the search, the relaxations and the size correction", "known_error": "As it's run here, against 16 measured levels of s and p elements on a site (13 in Si or Ge), this method was 0.10 eV off on average, or 10% of the gap (42% at worst), and mostly too high, where guessing mid-gap is 31% off. That passed our mark. It gave no value for 2 more. The tests of the method as it's run here weren't blind: the calculation, and our rules for which values count, were refined after results on those cases had been seen, though nothing was fitted to them. Localised holes have come out over 1 eV too deep, which for Li in MgO is over 150% of the measured depth."}, "values": {"host_band_gap_eV": 6.4, "stable_charges": [1, 0, -1, -2], "further_charges_may_be_stable": true, "transition_levels": [{"charges": "+1/0", "above_valence_band_eV": 1.58, "below_conduction_band_eV": 4.82}, {"charges": "0/-1", "above_valence_band_eV": 2.05, "below_conduction_band_eV": 4.35}, {"charges": "-1/-2", "above_valence_band_eV": 2.53, "below_conduction_band_eV": 3.87}], "capture_of_a_carrier": {"charge_before": -1, "captures": "electron", "zero_phonon_line_eV": 3.87, "relaxation_energy_eV": 0.82, "mean_phonon_energy_meV": 79, "huang_rhys_factor": 10.4, "classical_barrier_to_nonradiative_capture_eV": 2.82, "emission_peak_if_radiative_eV": 3.05, "emission_width_at_300_K_eV": 0.63}}}}, "agreement": "The functionals r²SCAN, HSE06 and DD-RSH-CAM agree that this defect can turn negative (an acceptor level), but not on whether it can also turn positive (a donor level): in r²SCAN it is stable at a charge of 0, −1 and −2; in HSE06 and DD-RSH-CAM at +1, 0, −1 and −2. A level counts here however deep it is, and needn't dope the crystal. In r²SCAN a state at a disputed charge isn't counted, so that difference may not be real. Further charges may be stable in each. Of the levels that can be compared, (+1/0) differs most: HSE06 and DD-RSH-CAM put it 16% and 25% of the way up their gaps, and differ by 9% of the gap. Levels that aren't settled in r²SCAN are left out of this comparison, and may differ more. These results aren't independent: the hybrids start from r²SCAN's structures and spins, from each other's, or from their own with a further hole, and try no other charge, and r²SCAN takes HSE06's band edges.", "formation_energy_from_the_elements_in_mid_gap": {"about": "The guest comes from its element at 0 K, and any atom that it replaces returns to its own, so no compound limits their chemical potentials. The Fermi level is in the middle of HSE06's gap, and each method has its own lowest charge there. The elements have r²SCAN's structures and magnetic orders in each method, but for weak moments and moves worth under 0.05 eV, and any change that r²SCAN found in a larger supercell is added in each, unless the notes on HSE06 say otherwise. Unless it's noted otherwise, the r²SCAN and rev-vdW-DF2 values are VASP's, shifted by our DFT code's difference from it on single points in r²SCAN. The HSE06 value comes from the same code and supercells as its levels, with no dispersion forces. The rev-vdW-DF2 value comes from single points in VASP on r²SCAN's structures and spins, at each charge within 0.5 eV of the lowest in r²SCAN. HSE06's and rev-vdW-DF2's formation energies haven't been checked against measurements.", "r²SCAN": {"program": "VASP, shifted towards our DFT code", "charge": -2, "energy_eV": 5.54}, "HSE06": {"program": "our DFT code", "charge": -2, "energy_eV": 5.56, "by_charge_with_fermi_level_at_valence_band_top_eV": {"+1": 7.1, "0": 8.0, "−1": 9.34, "−2": 11.16}}, "rev-vdW-DF2": {"program": "VASP, shifted towards our DFT code", "charge": -2, "energy_eV": 5.44}, "agreement": {"on_the_sign": "they agree", "spread_eV": 0.12, "spread_as_percent_of_the_mean_size": 2}}, "explaining_quantities": {"about": "These are for the first supercell, and the charges that came out stable, except those whose energy is only an estimate. Each functional relaxes from the last one's structure, and stops once it's predicted to gain under 8 meV more (16 in r²SCAN, after its first step), so distances may be a few hundredths of an Å off its own minimum, or still the last one's. One k-point can split bonds that should be equal, by as much as 6% for a soft centre in a narrow gap, and so a splitting of that size doesn't show a real distortion. A guest's move off its site may be false too. Orbitals are Kohn–Sham ones at the supercell's one k-point, which misses the band edges, and count from that functional's own valence-band top with no correction for the cell's charge, so they aren't transition levels. The nearest atoms needn't all be bonded.", "host_band_edges_on_r²SCAN's_structure_with_the_mean_potentials_aligned": {"r²SCAN": {"valence_band_top_eV": 0.0, "conduction_band_bottom_eV": 4.91}, "HSE06": {"valence_band_top_eV": -0.65, "conduction_band_bottom_eV": 4.95}}, "host_static_permittivity_in_r²SCAN_principal_values": [7.8, 7.8, 9.2], "r²SCAN": {"moments_and_shares": "within VASP's atomic spheres", "nearest_atoms_of_the_replaced_atom_Å": {"N": [1.89, 1.89, 1.89, 1.9]}, "by_charge": {"-1": {"nearest_atoms_Å": {"N": [2.16, 2.16, 2.18, 2.2]}, "guest_off_its_site_Å": 0.05, "largest_move_of_a_host_atom_Å": 0.34, "percent_of_the_trapped_carrier_on_the_guest": 4}, "-2": {"no_atom_moved_in_this_functional": true, "nearest_atoms_Å": {"N": [2.15, 2.15, 2.16, 2.19]}, "guest_off_its_site_Å": 0.01, "largest_move_of_a_host_atom_Å": 0.28, "the_cell's_moment_μB": 0, "highest_filled_orbital": {"eV": 0.81, "percent_on_the_guest": 3}, "lowest_empty_orbital": {"eV": 5.89, "percent_on_the_guest": 0}}}}, "HSE06": {"moments_and_shares": "Hirshfeld's and Voronoi's, in our DFT code", "nearest_atoms_of_the_replaced_atom_Å": {"N": [1.89, 1.89, 1.89, 1.9]}, "by_charge": {"+1": {"nearest_atoms_Å": {"N": [2.19, 2.19, 2.19, 2.22]}, "guest_off_its_site_Å": 0.11, "largest_move_of_a_host_atom_Å": 0.35, "the_cell's_moment_μB": 3, "moment_on_the_guest_μB": 0.09, "highest_filled_orbital": {"eV": 0.25, "percent_on_the_guest": 8}, "lowest_empty_orbital": {"eV": 1.56, "percent_on_the_guest": 6}}, "0": {"nearest_atoms_Å": {"N": [2.16, 2.2, 2.2, 2.21]}, "guest_off_its_site_Å": 0.06, "largest_move_of_a_host_atom_Å": 0.35, "the_cell's_moment_μB": 2, "moment_on_the_guest_μB": 0.06, "highest_filled_orbital": {"eV": 0.61, "percent_on_the_guest": 4}, "lowest_empty_orbital": {"eV": 1.79, "percent_on_the_guest": 6}}, "-1": {"nearest_atoms_Å": {"N": [2.16, 2.16, 2.2, 2.21]}, "guest_off_its_site_Å": 0.04, "largest_move_of_a_host_atom_Å": 0.36, "the_cell's_moment_μB": 1, "moment_on_the_guest_μB": 0.03, "highest_filled_orbital": {"eV": 0.63, "percent_on_the_guest": 4}, "lowest_empty_orbital": {"eV": 1.92, "percent_on_the_guest": 5}}, "-2": {"nearest_atoms_Å": {"N": [2.17, 2.17, 2.17, 2.21]}, "guest_off_its_site_Å": 0.01, "largest_move_of_a_host_atom_Å": 0.3, "the_cell's_moment_μB": 0, "highest_filled_orbital": {"eV": 0.71, "percent_on_the_guest": 4}, "lowest_empty_orbital": {"eV": 6.6, "percent_on_the_guest": 1}}}}, "DD-RSH-CAM": {"moments_and_shares": "Hirshfeld's and Voronoi's, in our DFT code", "nearest_atoms_of_the_replaced_atom_Å": {"N": [1.89, 1.89, 1.89, 1.9]}, "by_charge": {"+1": {"nearest_atoms_Å": {"N": [2.2, 2.2, 2.2, 2.22]}, "guest_off_its_site_Å": 0.13, "largest_move_of_a_host_atom_Å": 0.36, "the_cell's_moment_μB": 3, "moment_on_the_guest_μB": 0.1, "highest_filled_orbital": {"eV": 0.29, "percent_on_the_guest": 7}, "lowest_empty_orbital": {"eV": 2.82, "percent_on_the_guest": 8}}, "0": {"nearest_atoms_Å": {"N": [2.15, 2.2, 2.21, 2.21]}, "guest_off_its_site_Å": 0.07, "largest_move_of_a_host_atom_Å": 0.36, "the_cell's_moment_μB": 2, "moment_on_the_guest_μB": 0.06, "highest_filled_orbital": {"eV": 0.61, "percent_on_the_guest": 4}, "lowest_empty_orbital": {"eV": 3.09, "percent_on_the_guest": 7}}, "-1": {"nearest_atoms_Å": {"N": [2.16, 2.16, 2.21, 2.22]}, "guest_off_its_site_Å": 0.03, "largest_move_of_a_host_atom_Å": 0.35, "the_cell's_moment_μB": 1, "moment_on_the_guest_μB": 0.03, "highest_filled_orbital": {"eV": 0.63, "percent_on_the_guest": 4}, "lowest_empty_orbital": {"eV": 3.25, "percent_on_the_guest": 6}}, "-2": {"nearest_atoms_Å": {"N": [2.17, 2.17, 2.17, 2.21]}, "guest_off_its_site_Å": 0.0, "largest_move_of_a_host_atom_Å": 0.31, "the_cell's_moment_μB": 0, "highest_filled_orbital": {"eV": 0.7, "percent_on_the_guest": 4}, "lowest_empty_orbital": {"eV": 7.49, "percent_on_the_guest": 1}}}}}, "structure": {"host": {"relaxed_in": "r²SCAN", "relaxed_by": "our DFT code", "cell": {"a": 3.107, "c": 4.979}, "sites": [["Al", "2b", "1/3", "2/3", 0], ["N", "2b", "1/3", "2/3", 0.3816]], "starting_structure": "a measured one from the Crystallography Open Database"}, "defect_in_r²SCAN": {"supercell_vectors_Å": [[7.768, 2.691, -4.979], [-1.554, 8.072, -4.979], [7.768, 2.691, 4.979]], "the_16_nearest_atoms_from_the_guest_by_charge_Å": {"-1": [["N", -1.78, -1.04, -0.65], ["N", 1.78, -1.04, -0.65], ["N", -0.01, 2.08, -0.68], ["N", 0.0, -0.02, 2.2], ["N", 0.0, -0.04, -3.05], ["Al", 1.58, -0.95, -2.46], ["Al", -1.58, -0.95, -2.46], ["Al", -1.55, -0.92, 2.53], ["Al", -0.01, 1.77, -2.56], ["Al", 1.55, -0.92, 2.54], ["Al", 0.0, 1.76, 2.58], ["Al", 1.61, 2.69, 0.05], ["Al", 3.14, -0.07, 0.02], ["Al", 1.58, -2.71, 0.02], ["Al", -1.58, -2.71, 0.02], ["Al", -3.14, -0.06, 0.02]], "-2": [["N", -1.78, -1.01, -0.67], ["N", -0.01, 2.05, -0.67], ["N", 1.78, -1.02, -0.68], ["N", 0.0, 0.0, 2.19], ["Al", -1.57, -0.9, -2.48], ["Al", -0.01, 1.81, -2.48], ["Al", 1.57, -0.9, -2.49], ["Al", -1.55, -0.89, 2.51], ["Al", 0.0, 1.79, 2.51], ["Al", 1.55, -0.89, 2.52], ["N", 0.0, 0.0, -3.09], ["Al", -1.57, -2.68, -0.01], ["Al", 1.53, 2.7, -0.01], ["Al", 3.12, -0.02, -0.01], ["Al", 1.58, -2.69, -0.01], ["Al", -3.13, -0.02, -0.01]]}}}, "notes": {"on all the methods": ["Charges from +2 to −2 were calculated, in a supercell of 64 atoms whose images lie 9.6 Å apart. There, at one mean-value k-point, away from Γ, VASP relaxed 54 defect structures with PBEsol, and then, with r²SCAN, the best at each charge that the defect held. A relaxation stops, often at its first step in the second functional, once it is predicted to gain under 4 meV more in the first or 8 meV in the second (16 after its first step), and that gain is counted. One that runs out of steps may have up to 50 meV left. The size correction (after Kumagai and Oba) uses a static permittivity of 7.8 to 9.2 by axis. Of the structures in PBEsol, 28 began from random distortions, at charges of +2, +1, 0, −1 and −2. Where PBEsol left other forms near the best there, the lowest few were relaxed in r²SCAN too. Last, three in PBEsol began from the best structure of a nearby charge. That stage found no clearly lower state that is counted.", "Only the nearest neighbours are listed, so longer bonds may be left out.", "Every value leaves out spin–orbit coupling, which in r²SCAN hardly changes the host's gap.", "The host was relaxed with its symmetry kept. On a coarser k-mesh that both codes took, VASP's gap with the supercell's PAW files differs from our DFT code's in HSE06 by −0.013 eV (−0.2%), and in DD-RSH-CAM by −0.056 eV (−0.9%). The conduction-band bottom is set by our DFT code's gap, so depths below it from VASP's cells would change by as much against VASP's own.", "DD-RSH-CAM's share of exact exchange comes from the electronic permittivity in r²SCAN, and wasn't made self-consistent. Fitted to the screening in the random-phase approximation on r²SCAN's bands, its inverse range is 1.43 Å⁻¹.", "The search can still miss a lower structure. In 91 settled defects of a random sample, twelve further random starting structures at each charge that they held lowered the least energy at some Fermi level by over 0.1 eV in 11, in r²SCAN's first supercell. The median of those falls was 0.4 eV (17% of the gap), and the largest 1.9 eV. Counting unstable charges too, 27 of 424 states fell by over 0.1 eV. This record's values include no such further random structures.", "To scale any error here, 0.1 eV is 1.8% of this crystal's gap in HSE06. The tests and other runs of ours that the methods' notes cite mostly used earlier builds of the programs."], "on r²SCAN": ["Aligned by the mean electrostatic potential, HSE06's valence-band top lies 0.65 eV below r²SCAN's, and its conduction-band bottom 0.04 eV above r²SCAN's, whose gap is 4.91 eV with the supercell's settings. Unless it is said below, a deep level stays put while those edges move, so its depth changes by that edge's shift.", "With r²SCAN, VASP also relaxed the states that are stable or nearly so in a larger supercell, of 156 atoms whose images lie 12.3 Å apart, and corrected them likewise. That changed their energies by +0.02 eV at −1, +0.04 eV at −1 with the hole trapped and −0.01 eV at −2. The results include those changes, while the structures and the relaxation that follows a capture are the first cell's. Any other charge takes the change of the nearest one that was repeated without a trapped carrier. Counting from the valence-band top, the first cell alone gave (0/−1) not settled; (−1/−2) at 2.31 eV.", "The level (0/−1) isn't given: a further hole may well be held like the one before it, but this method can't show how deeply. At the level (−1/−2) the hole is localised on a single N (one with 3 Al and 1 Na neighbours). Its energy is taken from the orbital that it empties, in the distorted cell with that orbital filled, since r²SCAN would spread it out, and moves with the valence-band top from r²SCAN to HSE06. It isn't known whether the defect can turn positive.", "At a charge of −2, it has 4 N at 2.15 to 2.19 Å, where Al had 4 N at 1.89 Å. At a charge of −1 the defect has the localised hole. 70% of its orbital is on one N. The N's 3 bonds to Al, of 1.81 Å, lengthen by 0.07 Å, and its bond to Na, of 2.15 Å, lengthens by 0.03 Å.", "At a charge of −1 the defect can capture an electron from the conduction-band bottom, which frees 3.34 eV. The atoms then move, by 1.0 amu^½ Å in mass-weighted distance, and give 0.70 eV to phonons, so the emission peaks at 2.63 eV. Of that relaxation, 0.25 eV is the correction for the cell's size, mostly for the ions' polarisation beyond it. The motion and its forces are only those within the cell. By the forces that set off that motion, the phonons' mean energy is 80 meV, and so the Huang–Rhys factor is 8.8. That makes the band 0.56 eV wide at half its height in the cold, and 0.58 eV at 300 K. The two states' parabolas cross 2.5 eV up, which is the classical barrier to capture without light. Any error in HSE06's gap passes into these energies. Stiff modes rule the phonons' mean energy, so the Huang–Rhys factor is a lower bound. In our tests of an earlier version of this method in GaN, emission peaks were 0.15 to 0.9 eV too low, or 4 to 26% of its gap.", "These further numbers aren't settled. States at a charge of +1 and 0 aren't counted, since this method can't put a further, loosely held hole on the same footing as the trapped first one. If they are counted, then by r²SCAN's own states, at +2, +1, 0, −1 and −2, without the trapped one, (+1/0) lies 1.12 eV above the valence-band top, and (0/−1) lies 1.59 eV above the valence-band top.", "These numbers aren't settled, and are only for information. With the Fermi level at the valence-band top, the formation energy came out at 6.51 eV or less at a charge of 0. A bound isn't a run's energy, but that of the next charge with a weakly bound carrier added.", "N₂ is taken as no richer than at 1000 K and 1 bar, and all else is at 0 K. With the Fermi level less than 1.14 eV below the conduction-band bottom its energy is below zero, so it would form until it had pushed the Fermi level back.", "The supercell's shape and volume were held, and the strain around this Na reaches its images, so the formation energies may be too high or too low.", "HSE06 often makes so wide a gap too narrow, by a few tenths of an eV or, in the widest, by over 2 eV, so levels may lie further from one edge or both than is given, and one just inside the true gap may be missed. The edges' error also passes into the formation energies of charged states, and of those with a shallow or localised carrier.", "The chemical potentials rest on energies at 0 K in r²SCAN, by our DFT code, of the elements, the host and any competing phases, each relaxed within its symmetry and searched for lower magnetic states in small cells. Those phases were picked from lists of known and predicted crystals by earlier calculations and learned potentials' estimates, so one may have been missed. Unmeasured cells that seem to be only the host with a little of the guest weren't counted."], "on HSE06": ["Our DFT code then relaxed the perfect cell and seven of the defect's structures in HSE06, on the same lattice. The perfect cell's atoms hardly moved. The valence-band top and the gap of 5.60 eV are HSE06's by our DFT code for the crystal's own cell, whose atoms were relaxed likewise, but on a k-mesh and with its symmetry kept. That hardly changed the gap.", "At each structure's end our DFT code searched for a lower electronic state, with the net spin free. The atoms were held in that search, so it can miss a state that is lower only once they have moved. For the states that count it found none more than 0.03 eV lower.", "At a charge of 0 the defect was also relaxed from this hybrid's state at a charge of −1, with a further hole put on another N nearby, which gave the state that counts, whose gain on relaxing is from there. It takes the larger supercell's change at −1, whatever is said of its own charge.", "With r²SCAN, VASP also relaxed the states that are stable or nearly so in a larger supercell, of 156 atoms whose images lie 12.3 Å apart, and corrected them likewise. That changed their energies by +0.04 eV at −1 and −0.01 eV at −2. HSE06 wasn't run in that cell, and its energies at those charges are given the same changes. Any other charge takes the change of the nearest one that was repeated without a trapped carrier. Where its own hole is spread and not trapped, that state takes the change of the one without it.", "As the Fermi level rises through the gap, the defect's charge goes from +1 to 0, then −1, then −2. (+1/0) lies 0.89 eV above the valence-band top and 4.70 eV below the conduction-band bottom. (0/−1) lies 1.35 eV above the valence-band top and 4.25 eV below the conduction-band bottom. (−1/−2) lies 1.82 eV above the valence-band top and 3.78 eV below the conduction-band bottom.", "Counting from the valence-band top, the study from r²SCAN's energies, in the same gap, has (0/−1) not settled; (−1/−2) at 2.26 eV. That study's energy at a charge of −1 isn't plain r²SCAN's, whose self-interaction tends to spread a carrier. The trapped hole's energy is taken from its orbital, as calculated in the same structure without that carrier.", "At a charge of −2, it has 4 N at 2.17 to 2.21 Å, where Al had 4 N at 1.89 Å. At a charge of −1, with one unpaired electron and 67% of the atoms' spin on one N, it has 4 N at 2.16 to 2.21 Å, where Al had 4 N at 1.89 Å. At a charge of 0, with two unpaired electrons and 67% of the atoms' spin on two N, it has 4 N at 2.16 to 2.21 Å, where Al had 4 N at 1.89 Å. At a charge of +1, with three unpaired electrons and 65% of the atoms' spin on three N, it has 4 N at 2.19 to 2.22 Å, where Al had 4 N at 1.89 Å.", "The defect's own relaxation in HSE06 gained 0.06 eV at +2, 0.04 eV at +1, 0.46 eV at 0, 0.01 eV at −1 and 0.01 eV at −2. With self-interaction taken out, the study in r²SCAN traps a hole 2.26 eV from the valence-band top, at a charge of −1. Methods can differ by half an eV or more on such a carrier, even on one structure.", "At a charge of −1 the defect can capture an electron from the conduction-band bottom, which frees 3.78 eV. The atoms then move, by 1.1 amu^½ Å in mass-weighted distance, and give 0.80 eV to phonons, so the emission peaks at 2.98 eV. Of that relaxation, 0.25 eV is the correction for the cell's size, mostly for the ions' polarisation beyond it. The motion and its forces are only those within the cell. By the forces that set off that motion, the phonons' mean energy is 78 meV, and so the Huang–Rhys factor is 10. That makes the band 0.59 eV wide at half its height in the cold, and 0.62 eV at 300 K. The two states' parabolas cross 2.8 eV up, which is the classical barrier to capture without light. Any error in HSE06's gap passes into these energies. Stiff modes rule the phonons' mean energy, so the Huang–Rhys factor is a lower bound. This hybrid's light, as it's calculated here, wasn't checked against measurement.", "HSE06 often makes so wide a gap too narrow, by a few tenths of an eV or, in the widest, by over 2 eV, so levels may lie further from one edge or both than is given, and one just inside the true gap may be missed.", "The search can miss holes that are trapped on separate anions, and the hybrid was given a further start for them only where its notes say so, on one choice of atoms. So a state with several holes may lie lower than any here, by some tenths of an eV or more, which would move or add levels on the valence band's side.", "A further hole began with its spin parallel to the others. "], "on DD-RSH-CAM": ["Our DFT code then relaxed the perfect cell and seven of the defect's structures in DD-RSH-CAM, on the same lattice. The perfect cell's atoms hardly moved. The valence-band top and the gap of 6.40 eV are DD-RSH-CAM's by our DFT code for the crystal's own cell, whose atoms were relaxed likewise, but on a k-mesh and with its symmetry kept. That hardly changed the gap. DD-RSH-CAM's share of exact exchange falls from 100% at short range to 24% at long range, which is the inverse of the crystal's electronic permittivity, and is half way between at 0.3 Å.", "At each structure's end our DFT code searched for a lower electronic state, with the net spin free. The atoms were held in that search, so it can miss a state that is lower only once they have moved. For the states that count it found none more than 0.03 eV lower.", "At a charge of 0 the defect was also relaxed from this hybrid's state at a charge of −1, with a further hole put on another N nearby, which gave the state that counts, whose gain on relaxing is from there. It takes the larger supercell's change at −1, whatever is said of its own charge.", "With r²SCAN, VASP also relaxed the states that are stable or nearly so in a larger supercell, of 156 atoms whose images lie 12.3 Å apart, and corrected them likewise. That changed their energies by +0.04 eV at −1 and −0.01 eV at −2. DD-RSH-CAM wasn't run in that cell, and its energies at those charges are given the same changes. Any other charge takes the change of the nearest one that was repeated without a trapped carrier. Where its own hole is spread and not trapped, that state takes the change of the one without it.", "As the Fermi level rises through the gap, the defect's charge goes from +1 to 0, then −1, then −2. (+1/0) lies 1.58 eV above the valence-band top and 4.82 eV below the conduction-band bottom. (0/−1) lies 2.05 eV above the valence-band top and 4.35 eV below the conduction-band bottom. (−1/−2) lies 2.53 eV above the valence-band top and 3.87 eV below the conduction-band bottom.", "Counting from the valence-band top, the study from r²SCAN's energies, in HSE06's gap of 5.6 eV, has (0/−1) not settled; (−1/−2) at 2.26 eV. That puts (−1/−2) 3.34 eV below HSE06's conduction-band bottom. That study's energy at a charge of −1 isn't plain r²SCAN's, whose self-interaction tends to spread a carrier. The trapped hole's energy is taken from its orbital, as calculated in the same structure without that carrier.", "At a charge of −2, it has 4 N at 2.17 to 2.21 Å, where Al had 4 N at 1.89 Å. At a charge of −1, with one unpaired electron and 72% of the atoms' spin on one N, it has 4 N at 2.16 to 2.22 Å, where Al had 4 N at 1.89 Å. At a charge of 0, with two unpaired electrons and 72% of the atoms' spin on two N, it has 4 N at 2.15 to 2.21 Å, where Al had 4 N at 1.89 Å. At a charge of +1, with three unpaired electrons and 71% of the atoms' spin on three N, it has 4 N at 2.20 Å, where Al had 4 N at 1.89 Å.", "The defect's own relaxation in DD-RSH-CAM gained 0.12 eV at +2, 0.13 eV at +1, 0.43 eV at 0, 0.33 eV at −1 and 0.02 eV at −2. With self-interaction taken out, the study in r²SCAN traps a hole 2.26 eV from the valence-band top, at a charge of −1. Methods can differ by half an eV or more on such a carrier, even on one structure.", "At a charge of −1 the defect can capture an electron from the conduction-band bottom, which frees 3.87 eV. The atoms then move, by 1.1 amu^½ Å in mass-weighted distance, and give 0.82 eV to phonons, so the emission peaks at 3.05 eV. Of that relaxation, 0.25 eV is the correction for the cell's size, mostly for the ions' polarisation beyond it. The motion and its forces are only those within the cell. By the forces that set off that motion, the phonons' mean energy is 79 meV, and so the Huang–Rhys factor is 10. That makes the band 0.60 eV wide at half its height in the cold, and 0.63 eV at 300 K. The two states' parabolas cross 2.8 eV up, which is the classical barrier to capture without light. Any error in DD-RSH-CAM's gap passes into these energies. Stiff modes rule the phonons' mean energy, so the Huang–Rhys factor is a lower bound. This hybrid's light, as it's calculated here, wasn't checked against measurement.", "The search can miss holes that are trapped on separate anions, and the hybrid was given a further start for them only where its notes say so, on one choice of atoms. So a state with several holes may lie lower than any here, by some tenths of an eV or more, which would move or add levels on the valence band's side.", "A further hole began with its spin parallel to the others. "]}, "run_times": ["HSE06 single point, with a search for lower states, in our DFT code (64 atoms): 76 s on 8 vCPUs (AMD EPYC).", "HSE06 relaxation, with a search for lower states, in our DFT code, 3 runs (64 atoms): 37 to 1,002 s each on 8 vCPUs (AMD EPYC, Intel Xeon).", "HSE06 band edges of the host in our DFT code, 2 runs (4 atoms): 5 to 7 s each on 16 vCPUs (AMD EPYC, Intel Xeon).", "HSE06 relaxation of the host's own cell in our DFT code (4 atoms): 16 s on 8 vCPUs (Intel Xeon).", "HSE06 relaxation, with a search for lower states, in our DFT code, 5 runs (64 atoms): 12 to 22 s each on one H200.", "DD-RSH-CAM single point, with a search for lower states, in our DFT code (64 atoms): 127 s on 8 vCPUs (AMD EPYC).", "DD-RSH-CAM relaxation, with a search for lower states, in our DFT code, 4 runs (64 atoms): 60 to 1,129 s each on 8 vCPUs (AMD EPYC, Intel Xeon).", "DD-RSH-CAM band edges of the host in our DFT code (4 atoms): 6 s on 16 vCPUs (AMD EPYC).", "DD-RSH-CAM relaxation of the host's own cell in our DFT code (4 atoms): 20 s on 8 vCPUs (Intel Xeon).", "DD-RSH-CAM relaxation, with a search for lower states, in our DFT code, 4 runs (64 atoms): 23 to 33 s each on one H200.", "HSE06 single point, with a search for lower states, in our DFT code (64 atoms): 8 s on one H200.", "DD-RSH-CAM single point, with a search for lower states, in our DFT code (64 atoms): 9 s on one H200.", "HSE06 single point of a reference in our DFT code, 2 runs (1 atoms): 12 to 16 s each on 8 vCPUs (AMD EPYC).", "r²SCAN single point, with a search for lower states, in our DFT code, 3 runs (64 atoms): 20 to 39 s each on 8 vCPUs (AMD EPYC).", "r²SCAN single point of a reference in our DFT code, 2 runs (1 atoms): 2 to 3 s each on 8 vCPUs (AMD EPYC)."]}